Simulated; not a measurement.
{"property": "core-level binding energies and their shifts (XPS)", "surface": "amorphous HfO₂ with 6.7 F per nm²", "species": "InMe3 (trimethylindium), adsorbed whole. 1 of its C is bonded to 1 Hf of the surface; its In is bonded to 1 O of the surface.", "structure_from": "r²SCAN+rVV10 in our DFT code relaxed it, after a search with a learned potential. It's the lowest structure found in which the adsorbate stays whole, and its reactions, which may lead lower, weren't searched for. In that functional it lies at -1.30 eV from the clean slab and the free adsorbate.", "series": ["Core levels after adsorption of the compounds MMe3 on amorphous HfO₂ with 6.7 F per nm², changing the central atom M", "Core levels after adsorption of InMe3 on amorphous HfO₂, changing how the surface is ended"], "slab": "The slab was cut from a glass that the learned potential PET-MAD-S 1.6 quenched from the melt, and that r²SCAN+rVV10 relaxed to zero stress. Its lower part is held, and carries three split water molecules. That potential placed the water, and annealed the slab, and r²SCAN+rVV10 then chose among several forms. The top's F atoms took the places of the hydroxyls from four split water molecules. Here its cell has 55 O, 28 Hf, 8 F, 15 H, In and 3 C in all, on 1.19 nm², which makes 0.84 of the added species per nm². This is one patch of 1.2 nm² of one glass, whose sites differ from each other and from other patches'. The clean face is metastable, as a rearranged form of a slab of 97 atoms lies about 0.3 eV lower in r²SCAN+rVV10.", "definition": "A binding energy is the energy that takes one electron out of that atom's core shell, with the other electrons relaxed and the nuclei held, as in the main line of an X-ray photoelectron spectrum (XPS). It counts from the clean face's vacuum level, with the substrate's own lines held where they are on the clean face, as spectra are aligned in practice. A measured spectrum counts from the sample's Fermi level, and so lies several eV lower, so it's the distances between the lines here, the substrate's included, that compare with one. A shift is this line less the other, so that a positive one is a higher binding energy. Its initial-state part is the change in the depth of the shell's Kohn–Sham level without a hole, and its final-state part is the rest, which is negative where the hole is better screened. Satellites, multiplets and vibrations are left out.", "method": "Plane-wave PAW DFT in VASP 6.6.1, in r²SCAN, HSE06 and PBEsol, all on that one structure, with a cutoff of 450 eV, real-space projectors, Gaussian smearing of 0.05 eV, the Γ point, and the Coulomb kernel cut off across the vacuum. The PAW files are O, Hf_sv_GW, F, H, In_d and C. Each energy is the difference of two self-consistent total energies, with and without the hole (ΔSCF). The hole is spherical and has no spin, and the rest of the core is frozen. The runs have no spin. The electron leaves the slab. Our own classical correction turns the thin slab, with a hole in every cell, into a thick solid with one hole. It treats the hole as a charge in a layered dielectric (after Komsa and Pasquarello, Phys. Rev. Lett. 110, 095505, 2013), whose permittivity is the slab's own answer to a field in r²SCAN. With a hole the bands' fillings are held, with few or no empty bands, so VASP's warnings of too few bands and of their order are expected. The energy is minimised until a step gains under 3 meV, or for at most 16 steps (twice, if those still gain over 30), in PBEsol from the ground state's orbitals, and then in each other functional from the last one's. That aims at the state which grows out of the ground state, though where the hole pulls an empty level down, electrons can drift into it. Charges are Bader's, from critic2, and count the hole's own. They're only a rough guide to a shift, since a hole makes its atom's basin swell, and the border between two atoms of one element moves easily. So a species' gain of Bader electrons overstates what the hole draws from the slab, most of all where its atom is bonded to the surface. A bond here is a distance within about 0.4 Å of the sum of two covalent radii.", "scale": "The calculation gives only differences, so each functional is made to match one measured line of each element, which no shift depends on: In 3d5/2 at 443.9 eV from the Fermi level in indium (as given by the X-Ray Data Booklet), with HSE06 made to match r²SCAN on InMe3 gas instead; C 1s at 290.84 eV in CH4 gas (as given by Wang and Chong, 2025); Hf 4f7/2 at 14.2 eV from the Fermi level in hafnium (as given by the X-Ray Data Booklet), with HSE06 made to match r²SCAN on HfCl4 gas instead; O 1s at 539.9 eV in H2O gas (as given by Ozaki et al., 2016). ", "known_errors": "Our lab check was on OH, water and small molecules on oxides, half of them on TiO₂. r²SCAN missed 14 measured shifts between two lines of one element in one sample by 0.30 eV on average, or 11% of their mean size (HSE06 by 0.31 eV and PBEsol by 0.29 eV), and by 1.1 at most, and had the right sign in 14 of the 14 of 0.2 eV or more. It missed 4 distances between lines of unlike elements by 0.34 eV on average, or 0.16% (HSE06 by 0.26 eV and PBEsol by 0.53 eV), and by 0.5 at most. That met our own marks. It had no case like this one, with such a species on this sort of substrate, so these values' errors may be larger. A transition metal's own line in a compound is less sure: r²SCAN missed 6 measured shifts of Ti, Cr, Fe and Co between gases by 0.45 eV on average, or 18% (HSE06 by 0.30 eV). The scale of In and Hf is set in a metallic crystal, and carries over to other materials less well. On such scales r²SCAN's binding energies of gases were off from measurements by -0.1 to +0.1 eV for Sn, -1.2 to -0.3 eV for Ti, -1.1 to -0.3 eV for Cr, +0.3 to +0.4 eV for Fe and +0.2 to +0.9 eV for Co (at most 0.3%), and no other element was tested. A distance between such a line and another element's has that error too, and shifts between like compounds should be surer. On the molecules by which we chose the PAW files, r²SCAN's shifts differed on average from those of all-electron PySCF, whose whole core relaxes, by 0.04 eV for In (2%; 3 molecules; 0.08 eV in the final-state part alone), 0.05 eV for C (1%; 10 molecules; 0.03 eV in the final-state part alone), 0.04 eV for Hf (2%; 3 molecules; 0.25 eV in the final-state part alone) and 0.03 eV for O (2%; 8 molecules; 0.05 eV in the final-state part alone). In tests on a few insulators and semiconductors, a line moved by 0.03 eV on average and 0.16 at most with the holes twice as far apart, at the same coverage (21 holes, in PBEsol); by 0.03 eV on average and 0.10 at most with a thicker slab (9 holes, in PBEsol); by 0.01 eV on average and 0.08 at most with a finer k-mesh (15 holes, in PBEsol); by 0.03 eV on average and 0.13 at most with a cutoff of 600 eV and exact projectors (9 holes, in r²SCAN). Between our thin slabs of one compound, the distance of the substrate's own lines from each other varies by up to about 0.4 eV (0.7 in SrTiO₃). No shift of a surface species from a free molecule was checked against measurements, and such a one also has the error of the face's vacuum level. The lines are for this coverage, and include the field of the species in the other cells. In three PBEsol tests outside metals, a quarter of the coverage moved a line by 0.14 to 0.37 eV, or 14 to 27% of the species' change to the vacuum level. A line also depends on its structure: bonds 0.02 Å shorter moved one molecule's Hf 4f by 0.22 eV.", "substrate": {"about": "Its own lines are of a hole on one atom near the clean slab's middle, which is only 7 Å under its outermost atoms, moved by their initial-state shifts to the mean of that element's atoms there.", "binding_energy_eV": {"Hf 4f7/2": {"r²SCAN": 21.88, "HSE06": 21.89, "PBEsol": 21.55}, "O 1s": {"r²SCAN": 535.63, "HSE06": 535.63, "PBEsol": 535.78}}, "standard_deviation_of_those_atoms'_levels_in_r²SCAN_eV": {"Hf": 0.26, "O": 0.31}, "electronic_permittivity_in_the_slab's_middle_in_r²SCAN": 4.3, "change_of_the_vacuum_level_from_the_clean_face's_in_r²SCAN_eV": -0.3}, "lines": [{"line": "In 3d5/2", "atom": "In1", "which_is": "In in InMe3, bonded to 3 C, and to O of the surface", "atoms_like_it_with_itself": 1, "bond_lengths_ang": {"C": [2.14, 2.19, 2.26], "surface O": [2.35]}, "height_over_the_clean_face's_outermost_heavy_atom_ang": -0.9, "binding_energy_eV": {"r²SCAN": 449.98, "HSE06": 450.0, "PBEsol": 449.91}, "shifts": [{"from": "free InMe3's In bonded to 3 C", "eV": {"r²SCAN": -0.51, "HSE06": -0.49, "PBEsol": -0.59}, "initial-state_part_in_r²SCAN_eV": 0.78, "final-state_part_in_r²SCAN_eV": -1.29}], "in_r²SCAN": {"bader_charge_without_and_with_the_hole_e": [1.25, 1.61], "species'_gain_of_bader_electrons_with_the_hole": 0.16, "correction_for_the_hole's_images_already_included_eV": 2.73}}, {"line": "C 1s", "atom": "C2", "which_is": "C in InMe3, bonded to 3 H and In, and to Hf of the surface", "atoms_like_it_with_itself": 1, "bond_lengths_ang": {"H": [1.09, 1.1, 1.1], "In": [2.26], "surface Hf": [2.72]}, "height_over_the_clean_face's_outermost_heavy_atom_ang": -1.2, "binding_energy_eV": {"r²SCAN": 289.22, "HSE06": 289.3, "PBEsol": 289.27}, "shifts": [{"from": "free InMe3's C bonded to 3 H and In", "eV": {"r²SCAN": -0.12, "HSE06": -0.08, "PBEsol": -0.2}, "initial-state_part_in_r²SCAN_eV": 1.14, "final-state_part_in_r²SCAN_eV": -1.26}], "in_r²SCAN": {"bader_charge_without_and_with_the_hole_e": [-0.49, -1.24], "species'_gain_of_bader_electrons_with_the_hole": 0.15, "correction_for_the_hole's_images_already_included_eV": 2.69}}, {"line": "C 1s", "atom": "C3", "which_is": "C in InMe3, bonded to 3 H and In", "atoms_like_it_with_itself": 1, "bond_lengths_ang": {"H": [1.09, 1.09, 1.09], "In": [2.14]}, "height_over_the_clean_face's_outermost_heavy_atom_ang": -0.1, "binding_energy_eV": {"r²SCAN": 288.87, "HSE06": 288.91, "PBEsol": 288.95}, "shifts": [{"from": "free InMe3's C bonded to 3 H and In", "eV": {"r²SCAN": -0.48, "HSE06": -0.48, "PBEsol": -0.53}, "initial-state_part_in_r²SCAN_eV": 0.59, "final-state_part_in_r²SCAN_eV": -1.07}], "in_r²SCAN": {"bader_charge_without_and_with_the_hole_e": [-0.39, -1.22], "species'_gain_of_bader_electrons_with_the_hole": 0.11, "correction_for_the_hole's_images_already_included_eV": 2.85}}, {"line": "C 1s", "atom": "C4", "which_is": "C in InMe3, bonded to 3 H and In", "atoms_like_it_with_itself": 1, "bond_lengths_ang": {"H": [1.09, 1.09, 1.09], "In": [2.19]}, "height_over_the_clean_face's_outermost_heavy_atom_ang": -0.6, "binding_energy_eV": {"r²SCAN": 289.17, "HSE06": 289.23, "PBEsol": 289.22}, "shifts": [{"from": "free InMe3's C bonded to 3 H and In", "eV": {"r²SCAN": -0.18, "HSE06": -0.16, "PBEsol": -0.26}, "initial-state_part_in_r²SCAN_eV": 1.03, "final-state_part_in_r²SCAN_eV": -1.21}], "in_r²SCAN": {"bader_charge_without_and_with_the_hole_e": [-0.47, -1.21], "species'_gain_of_bader_electrons_with_the_hole": 0.12, "correction_for_the_hole's_images_already_included_eV": 2.78}}, {"line": "Hf 4f7/2", "atom": "Hf5", "which_is": "surface Hf bonded to 5 O and F, and to C of the species", "atoms_like_it_with_itself": 1, "bond_lengths_ang": {"O": [1.99, 2.01, 2.14, 2.18, 2.6], "F": [2.11], "species C": [2.72]}, "height_over_the_clean_face's_outermost_heavy_atom_ang": -3.3, "binding_energy_eV": {"r²SCAN": 22.63, "HSE06": 22.67, "PBEsol": 22.23}, "shifts": [{"from": "the substrate's own line", "eV": {"r²SCAN": 0.74, "HSE06": 0.78, "PBEsol": 0.67}, "initial-state_part_in_r²SCAN_eV": 0.76, "final-state_part_in_r²SCAN_eV": -0.02}], "in_r²SCAN": {"bader_charge_without_and_with_the_hole_e": [2.62, 2.72], "correction_for_the_hole's_images_already_included_eV": 2.43}}, {"line": "O 1s", "atom": "O6", "which_is": "surface O bonded to 3 Hf, and to In of the species", "atoms_like_it_with_itself": 1, "bond_lengths_ang": {"Hf": [2.12, 2.16, 2.18], "species In": [2.35]}, "height_over_the_clean_face's_outermost_heavy_atom_ang": -3.2, "binding_energy_eV": {"r²SCAN": 536.15, "HSE06": 536.17, "PBEsol": 536.26}, "shifts": [{"from": "the substrate's own line", "eV": {"r²SCAN": 0.52, "HSE06": 0.55, "PBEsol": 0.48}, "initial-state_part_in_r²SCAN_eV": 0.57, "final-state_part_in_r²SCAN_eV": -0.05}], "in_r²SCAN": {"bader_charge_without_and_with_the_hole_e": [-1.35, -0.83], "correction_for_the_hole's_images_already_included_eV": 2.44}}], "agreement_of_the_functionals": {"shifts_whose_sign_they_agree_on": 5, "shifts_whose_sign_they_disagree_on": 0, "other_shifts_within_0.1_eV_of_zero_in_one_or_more": 1, "their_mean_span": "0.09 eV, or 21% of the shifts' mean size"}, "clean_face's_top_atoms'_binding_energies_in_r²SCAN_eV": ["Hf bonded to 5 O and F, 3.2 Å deep: 22.53", "O bonded to 3 Hf, 2.7 Å deep: 535.73", "Hf bonded to 6 O and F, 3.5 Å deep: 22.35", "Hf bonded to 5 F and O, 1.8 Å deep: 23.44", "Hf bonded to 3 O and 4 F, 2.7 Å deep: 22.87", "Hf bonded to 4 O and 2 F, 3.4 Å deep: 22.77"], "structure": {"about": "In Å, with z along the outward normal. The atoms with lines are numbered, and the rest of the species and the slab's nearest atoms follow.", "cell_ang": [[11.045, 0.0, 0.0], [-0.301, 10.819, 0.0], [0.0, 0.0, 24.0]], "atoms": ["In1 0.00 0.00 0.00", "C2 -1.14 1.93 -0.31", "C3 1.94 0.43 0.78", "C4 -1.27 -1.75 0.31", "Hf5 -2.01 0.51 -2.45", "O6 0.07 -0.14 -2.35", "H 1.85 0.79 1.80", "H 2.43 1.19 0.18", "H 2.56 -0.47 0.77", "H -2.22 -1.70 -0.23", "H -1.49 -1.81 1.37", "H -0.73 -2.66 0.03", "H -1.46 2.07 0.73", "H -0.34 2.66 -0.50", "H -2.00 2.31 -0.87", "O -2.79 -0.19 -4.14", "O -0.99 1.94 -3.43", "F -3.61 0.35 -1.08", "Hf 0.64 -2.08 -3.00", "O -3.39 2.11 -2.77", "Hf 0.95 1.23 -3.76", "O -1.57 -2.02 -2.85", "F -6.93 2.78 -0.88", "O 0.02 -3.86 -2.13", "O 1.96 -0.76 -4.02", "F -6.46 0.16 -1.12", "O 2.78 1.34 -2.71", "F -4.59 3.67 -0.94", "F -3.99 -3.52 -1.95", "O 2.50 -2.05 -1.87", "Hf -1.98 -4.05 -2.49", "O 0.16 0.35 -5.47", "F -2.70 -5.14 -0.85", "Hf -2.40 3.36 -4.15", "Hf -5.18 1.76 -1.82", "O -1.17 -5.92 -3.00", "O 1.22 3.30 -3.50", "O -5.39 0.32 -3.22", "Hf -2.10 -1.93 -4.98"]}, "run_times": ["the ground state of a slab in VASP, in PBEsol and then r²SCAN and then HSE06, with its answer to a field (110 atoms): 2,132 s on 16 vCPUs (Intel Xeon).", "a core hole of a slab in VASP, in PBEsol and then r²SCAN and then HSE06, 6 runs (110 atoms): 1,290 to 2,240 s each on 16 vCPUs (AMD EPYC, Intel Xeon)."]}